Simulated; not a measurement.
{"step": "Si–H + H in a bond of the channel → bare Si + H₂, in a cell of charge −1", "site": "a dangling bond on Si, backed by three Si (a centre of the Pb family)", "place": "0.9 Å into the Si₀.₇₅Ge₀.₂₅ from interface 1, strained Si₀.₇₅Ge₀.₂₅(110) under SiO₂", "stack": "SiO₂ on strained Si₀.₇₅Ge₀.₂₅(110)", "series": ["H that takes the H off one passivated site (at H121, a dangling bond on Si, backed by three Si (a centre of the Pb family)) in a stack of SiO₂ on strained Si₀.₇₅Ge₀.₂₅(110), by that H", "the step X–H + H in a bond of the channel → bare X + H₂, in a cell of charge −1 (X is the site's own atom), at the dangling bonds in a stack of SiO₂ on strained Si₀.₇₅Ge₀.₂₅(110)"], "model": "The clean cell has 231 atoms and is 10.9 × 11.5 Å in the plane. It repeats 19 Å of Si₀.₇₅Ge₀.₂₅ and 12 Å of amorphous SiO₂, with no vacuum. In the plane the Si₀.₇₅Ge₀.₂₅ has r²SCAN's lattice constant of Si (a = 5.444 Å). The alloy has its share of Ge in each plane, at random, but its atoms that bond to the film's anions are all Si, and so are those that bear H. Its band edges are those of a 16-atom cell, which in r²SCAN lay within 0.06 eV (about 10% of the gap) of the mean of six random 64-atom ones. The film is one small, fully bonded network of about 2.3 g/cm³, which stands in for the glass. The channel's atoms with one, two and three bonds to O number 10, 1 and 0 at interface 1, and 10, 0 and 0 at interface 2. The cell has the bonds of a model of SiO₂ on Si(110). That is one of 48 networks that were annealed by switching bonds under a model of springs, with six H atoms on chosen sorts of site. The learned potential PET-MAD relaxed the lowest, and r²SCAN chose among eight for a low energy, a clean gap, a small field in the channel and a usual density. The cell was aged until 47 anneals and pushes with PET-MAD proposed nothing that r²SCAN put 0.01 eV lower. r²SCAN then relaxed its atoms and its period. A real interface has many local structures, and this is only one.", "method": "Plane-wave PAW DFT in our DFT code, with waves that fade out about a cutoff of 510 eV and end at 561, the one k-point (¼, ¼, ¼) and 0.01 eV of Gaussian smearing. A model of springs sketched routes for this step, with its possible partners and the sides from which they meet. A learned potential followed those, and proposed 4 routes. The meta-GGA r²SCAN took a single point at each one's top, and relaxed the ends of the lowest 2, with all atoms free in a fixed lattice. It ran a climbing-image nudged elastic band of five inner images on 1 of them. The screened hybrid HSE06 then relaxed that route's ends and band again. The values in the double range-separated hybrid HISS are single points on HSE06's structures. A charge's periodic images are removed by this study's own solution of Komsa and Pasquarello's model for layered dielectrics. A band edge is the bulk's in the same functional, lined up by the potential in its layer. Every functional's start, top and end were solved with a search for lower electronic states. This is one step at one site of one model, and another mechanism can be lower. The energies have no vibrations, tunnelling or temperature.", "known_errors": "Against 10 measured activation energies of H₂'s reaction with dangling bonds and of the H's loss, with zero-point terms, HSE06 was 0.35 eV off on average (16% of their size). That missed our marks, but beat predicting no change between like cases. The others' mean misses were: HISS 0.36 eV (17%), r²SCAN 0.39 eV (18%). At the Si and Ge of a channel, its barriers counted from H₂ in the gas were on average 0.33 eV too low (21%), and its energies to free an H atom 0.48 eV too high (18%). Some of the measured barriers count from H₂ dissolved in the oxide, which could move that first error by 0.1 eV (6%) either way. Those are all in Si, SiGe, SiC or SiO₂, and no other material's, passivant's or step's energy was checked. In 162 cases drawn at random, a wider search from another seed found a top over 0.1 eV lower in r²SCAN for 11, by up to 1.05 eV (65% of its barrier). In 124 cases, VASP's r²SCAN barrier on the same structures differed by 0.01 eV on average (0.9%). A site alone was relaxed once from the clean stack's structure, with no search for lower forms. ", "notes": ["In HSE06 and r²SCAN H233 starts on Si109 alone, and not midway in a bond."], "conventions": "The reaction energy is the end's less the start's. Each is this route's own local minimum, with the reactants or the products side by side, and their lowest form can lie well under it. Atoms keep their numbers in the clean stack, but for added ones and the site's own H, which follow those, and z runs across the layers. Each near atom is given in one periodic image, so a bond may cross the cell's edge. An IAO charge is an atom's charge in our DFT code's intrinsic atomic orbitals. This thin cell's gap is wider than the bulk's, so it can hold a carrier on atoms that it would leave in a thick layer.", "bonds_in_HSE06": {"broken": ["Si109–H233", "Si110–H232"], "formed": ["H232–H233"]}, "barrier_eV": {"HSE06": 0.76, "HISS": 0.91, "r²SCAN": 0.67}, "reverse_barrier_eV": {"HSE06": 0.91, "HISS": 1.03, "r²SCAN": 0.88}, "reaction_energy_eV": {"HSE06": -0.15, "HISS": -0.12, "r²SCAN": -0.21}, "eV over the neutral dangling bond alone, H₂ in the gas and an electron at the conduction edge of Si₀.₇₅Ge₀.₂₅": {"start": {"HSE06": -0.03, "HISS": -0.02, "r²SCAN": 0.06}, "top": {"HSE06": 0.73, "HISS": 0.88, "r²SCAN": 0.73}, "end": {"HSE06": -0.17, "HISS": -0.15, "r²SCAN": -0.15}}, "agreement_of_the_functionals": {"spread_of_the_barrier": "0.24 eV, or 32% of HSE06's barrier", "all_give_the_reaction_energy_one_sign": true}, "paths": {"HSE06": {"distance_along_it_angstrom": [0.0, 1.21, 2.37, 3.43, 4.68, 5.71, 6.61], "uncorrected_energy_eV": [0.0, 0.76, 0.36, 0.14, -0.05, -0.12, -0.14], "lengths_angstrom": {"Si100–H233": [2.75, 2.77, 3.48, 4.28, 5.08, 5.47, 5.27], "Si109–H233": [1.53, 1.8, 2.45, 2.96, 3.44, 3.72, 3.32], "Si110–H232": [1.49, 1.78, 2.32, 2.65, 3.4, 4.15, 4.43], "H232–H233": [2.21, 1.0, 0.76, 0.75, 0.74, 0.74, 0.74]}}, "r²SCAN": {"distance_along_it_angstrom": [0.0, 1.21, 2.13, 3.2, 4.41, 5.43, 6.26], "uncorrected_energy_eV": [0.0, 0.67, 0.4, 0.15, -0.07, -0.17, -0.2], "lengths_angstrom": {"Si100–H233": [2.75, 2.78, 3.29, 4.12, 4.93, 5.39, 5.32], "Si109–H233": [1.53, 1.81, 2.35, 2.87, 3.37, 3.61, 3.36], "Si110–H232": [1.49, 1.79, 2.23, 2.54, 3.2, 3.89, 4.41], "H232–H233": [2.22, 0.99, 0.77, 0.75, 0.74, 0.74, 0.74]}}}, "hydrogen's_vibrations_in_r²SCAN": {"moving_atoms_with_all_others_held": ["H232", "H233"], "harmonic_modes_per_cm": {"start": [566, 601, 632, 979, 1895, 2146], "top": ["256i", 656, 752, 1038, 1101, 1312], "end": [123, 182, 296, 369, 395, 4408]}, "zero_point_energy_to_add_eV": {"barrier": {"H": -0.121, "D": -0.086}, "reverse_barrier": {"H": -0.057, "D": -0.04}, "reaction_energy": {"H": -0.065, "D": -0.046}}}, "rates": {"about": "Estimates as (kT/h) exp(−barrier/kT), with any zero-point term above, and with no entropy or tunnelling. They are for atoms that already lie as at that end, so the supply of a reactant isn't in them. A barrier under 0.15 eV has none, nor has a path with no top between its ends, or an end that is held or that lies over a dip. The isotope ratio is from the harmonic partition functions of the modes above. An error of 0.1 eV is a factor of 18 at 125 °C, and of 6 at 400 °C.", "forward at 125 °C": {"log10_per_second": {"HSE06": 4.8, "HISS": 2.9, "r²SCAN": 6.0}, "spread_in_decades": 3.1, "rate_over_that_with_D_for_every_moving_H": 3.2}, "forward at 400 °C": {"log10_per_second": {"HSE06": 8.4, "HISS": 7.2, "r²SCAN": 9.0}, "spread_in_decades": 1.8, "rate_over_that_with_D_for_every_moving_H": 2.1}, "reverse at 125 °C": {"log10_per_second": {"HSE06": 2.1, "HISS": 0.6, "r²SCAN": 2.5}, "spread_in_decades": 1.9, "rate_over_that_with_D_for_every_moving_H": 3.6}, "reverse at 400 °C": {"log10_per_second": {"HSE06": 6.8, "HISS": 5.9, "r²SCAN": 7.0}, "spread_in_decades": 1.1, "rate_over_that_with_D_for_every_moving_H": 2.6}}, "electrons_in_HSE06": {"gap of Si₀.₇₅Ge₀.₂₅, eV": 0.9, "start": {"iao_charges": {"H232": -0.06, "H233": -0.2, "Si110": 0.03, "Si100": -0.04, "Si109": 0.47}, "localised orbitals over the valence edge of Si₀.₇₅Ge₀.₂₅": [{"eV": 0.15, "spin": "both", "filling": 1.0, "largest_shares": {"Si118": 0.18, "Si109": 0.1, "Si112": 0.09, "H233": 0.08}}]}, "top": {"iao_charges": {"H232": 0.03, "H233": -0.15, "Si110": -0.2, "Si100": -0.03, "Si109": 0.49}, "localised orbitals over the valence edge of Si₀.₇₅Ge₀.₂₅": [{"eV": 0.38, "spin": "both", "filling": 1.0, "largest_shares": {"Si110": 0.17, "H233": 0.12, "H232": 0.08, "Si118": 0.05}}]}, "end": {"iao_charges": {"H232": 0.01, "H233": 0.0, "Si110": -0.35, "Si100": -0.03, "Si109": 0.51}, "localised orbitals over the valence edge of Si₀.₇₅Ge₀.₂₅": [{"eV": 0.26, "spin": "both", "filling": 1.0, "largest_shares": {"Si110": 0.4, "Si111": 0.06}}]}}, "ends_in_HSE06": {"start": [{"atom": "H232", "bonds_angstrom": {"Si110": 1.487}}, {"atom": "H233", "bonds_angstrom": {"Si109": 1.532}}, {"atom": "Si110", "bonds_angstrom": {"H232": 1.487, "Si120": 2.335, "Si111": 2.347, "Si99": 2.37}, "bond_angles_degrees": [107.7, 108.2, 109.1, 109.9, 110.1, 111.8]}, {"atom": "Si100", "bonds_angstrom": {"Si99": 2.351, "Si104": 2.359, "Si109": 2.388, "Ge91": 2.388}, "bond_angles_degrees": [105.5, 106.5, 107.3, 107.3, 109.5, 119.8]}, {"atom": "Si109", "bonds_angstrom": {"H233": 1.532, "O197": 1.703, "Si112": 2.379, "Si100": 2.388, "Si118": 2.45}}], "end": [{"atom": "H232", "bonds_angstrom": {"H233": 0.743}}, {"atom": "H233", "bonds_angstrom": {"H232": 0.743}}, {"atom": "Si110", "bonds_angstrom": {"Si120": 2.348, "Si111": 2.36, "Si99": 2.37}, "bond_angles_degrees": [99.5, 100.1, 100.9]}, {"atom": "Si100", "bonds_angstrom": {"Si104": 2.355, "Si99": 2.356, "Si109": 2.369, "Ge91": 2.399}, "bond_angles_degrees": [106.9, 107.3, 107.4, 108.5, 112.7, 113.7]}, {"atom": "Si109", "bonds_angstrom": {"O197": 1.646, "Si118": 2.343, "Si100": 2.369, "Si112": 2.384}, "bond_angles_degrees": [103.1, 104.3, 111.2, 111.3, 111.6, 115.5]}]}, "near_atoms_in_HSE06_angstrom": {"start": {"H233": [-0.1, -0.18, 0.06], "H232": [1.88, 0.67, 0.58], "Si109": [-1.21, -1.14, -0.36], "O197": [-0.9, -2.09, 1.02], "Si110": [2.73, 0.64, -0.64], "Si100": [-0.11, -1.24, -2.47], "O186": [-0.33, 2.66, 0.58], "Si112": [-2.64, 0.73, -0.7], "Si119": [-1.23, 2.6, -0.81], "Si99": [1.36, 0.59, -2.58], "Si154": [0.34, -2.67, 1.86], "O227": [1.66, -2.81, 0.92], "O222": [0.52, -1.76, 3.19], "O161": [-3.66, 1.2, 0.52], "Si157": [0.49, 3.66, 1.54], "O223": [1.68, 0.46, 3.75], "O182": [1.1, 2.85, 2.79], "Si118": [-2.78, -3.0, -0.66], "Si104": [1.27, -3.15, -2.46], "Si111": [4.03, -1.31, -0.62], "Si120": [4.05, 2.56, -0.64], "O193": [-3.78, -2.96, 0.67], "Ge91": [-1.39, -1.34, -4.48], "O191": [-0.71, 0.09, 4.81], "O177": [-4.21, -1.22, 2.68], "O170": [5.0, -1.37, 0.72], "O166": [-4.04, 2.55, 2.64], "O183": [-2.36, 2.11, 4.61], "O179": [5.0, 2.58, 0.72], "Si138": [-2.1, 0.69, 5.35], "O190": [-3.26, -0.35, 4.97]}, "top, those over 0.1 Å from the start": {"H233": [0.0, 0.0, 0.0], "H232": [0.95, 0.29, 0.11], "Si109": [-1.28, -1.19, -0.46], "O197": [-0.79, -1.92, 0.95], "Si110": [2.59, 0.61, -0.52], "Si120": [3.99, 2.49, -0.6]}, "end, those over 0.1 Å from the start": {"H233": [-1.67, 0.4, 2.22], "H232": [-1.18, 0.95, 2.12], "Si109": [-1.43, -1.31, -0.6], "O197": [-0.57, -1.59, 0.77], "Si110": [2.5, 0.61, -0.33], "O186": [-0.39, 2.81, 0.65], "Si99": [1.46, 0.6, -2.46], "Si154": [0.36, -2.48, 1.74], "O222": [0.51, -1.67, 3.12], "Si157": [0.52, 3.77, 1.58], "O182": [1.08, 2.94, 2.84], "Si118": [-2.89, -3.14, -0.69], "Si111": [3.97, -1.21, -0.6], "Si120": [3.98, 2.41, -0.6]}}, "run_times": ["r²SCAN relaxation in our DFT code (231 atoms): 51 s on 16 vCPUs (AMD EPYC).", "r²SCAN single point with a search for lower states in our DFT code, 5 runs (230 to 232 atoms): 122 to 183 s each on 16 vCPUs (AMD EPYC).", "sketches of the reaction's routes from a model of springs: 5 s on 2 vCPUs (AMD EPYC).", "searches for saddles and their ends with a learned potential, and not DFT (232 atoms): 106 s on one shared H100.", "r²SCAN single point in our DFT code, 4 runs (232 atoms): 42 to 238 s each on 16 vCPUs (AMD EPYC, Intel Xeon).", "r²SCAN relaxation of a reaction's end in our DFT code, 5 runs (230 to 232 atoms): 157 to 312 s each on 16 vCPUs (AMD EPYC 9755, Intel Xeon, Intel Xeon 6975P-C).", "r²SCAN elastic band in our DFT code (232 atoms): 2,442 s on 16 vCPUs (Intel Xeon).", "HSE06 relaxation in our DFT code (231 atoms): 279 s on 16 vCPUs (AMD EPYC).", "HSE06 single point with a search for lower states in our DFT code, 2 runs (230 to 231 atoms): 31 to 41 s each on one H200.", "HSE06 relaxation of a reaction's end in our DFT code, 2 runs (232 atoms): 371 to 520 s each on 16 vCPUs (Intel Xeon).", "HSE06 elastic band in our DFT code (232 atoms): 3,428 s on 32 vCPUs (Intel Xeon).", "HSE06 single point with a search for lower states in our DFT code, 3 runs (232 atoms): 33 to 34 s each on one H100.", "HSE06 relaxation of a reaction's end in our DFT code (230 atoms): 20 s on one H200.", "HISS single point with a search for lower states in our DFT code, 3 runs (232 atoms): 47 to 48 s each on one H100.", "HISS single point with a search for lower states in our DFT code, 2 runs (230 to 231 atoms): 47 to 48 s each on one H200.", "r²SCAN displacements of hydrogen in our DFT code, 3 runs (232 atoms): 266 to 888 s each on 16 vCPUs (AMD EPYC, Intel Xeon)."]}